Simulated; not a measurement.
{"formula": "Sc2Zn2Ga3", "space_group": "Cmcm", "property": "electric field gradients and quadrupole couplings", "method": {"name": "r²SCAN", "program": "dft", "known_error": "In our tests on 74 crystals, 83 quadrupole couplings of various elements lay typically 10% from the measured ones, and within 25% four times in five, though small ones can be far off."}, "notes": ["The gradients are for atoms at rest. Vzz is the tensor's principal value of largest size. A coupling is the size of eQVzz/h, for the isotope's tabulated quadrupole moment Q (Stone, IAEA, INDC(NDS)-0833, 2021). A site's number counts its element's sites in the structure's order."], "caution": "Some of these results are doubtful; see the notes after them.", "structure": {"cell": {"a": 4.063, "b": 17.908, "c": 6.722}, "sites": [["Sc", "4c", 0, 0.0486, 0.25], ["Sc", "4c", 0, 0.8454, 0.25], ["Zn", "8f", 0, 0.3125, 0.5589], ["Ga", "4c", 0, 0.2257, 0.25], ["Ga", "8f", 0, 0.4391, 0.0696]], "relaxed_in": "r²SCAN", "starting_structure": "a calculated one from the Alexandria database"}, "values": {"sites": {"Sc1": {"Vzz_1e21_V_per_m2": -1.37, "asymmetry": 0.01, "isotope": "45Sc", "quadrupole_coupling_size_MHz": 7.29, "highest_NQR_line_MHz": 1.56}, "Sc2": {"Vzz_1e21_V_per_m2": 1.96, "asymmetry": 0.14, "isotope": "45Sc", "quadrupole_coupling_size_MHz": 10.4, "highest_NQR_line_MHz": 2.23}, "Zn": {"Vzz_1e21_V_per_m2": -2.72, "asymmetry": 0.56, "isotope": "67Zn", "quadrupole_coupling_size_MHz": 8.03, "highest_NQR_line_MHz": 2.28}, "Ga1": {"Vzz_1e21_V_per_m2": 4.74, "asymmetry": 0.35, "Vzz_axis": "along c", "isotope": "69Ga", "quadrupole_coupling_size_MHz": 19.6, "highest_NQR_line_MHz": 9.99}, "Ga2": {"Vzz_1e21_V_per_m2": -1.02, "asymmetry": 0.94, "Vzz_axis": "at 19° to its shortest bond (to Ga)", "isotope": "69Ga", "quadrupole_coupling_size_MHz": 4.22, "highest_NQR_line_MHz": 2.4}}}, "ground_state": {"method": "r²SCAN", "program": "dft", "energy_above_hull_meV_per_atom": 39, "magnetic_order": "none"}, "notes_on_the_results": {"notes": ["By Löwdin's projections, Ga1's p orbital along the axis of Vzz holds 1.09 electrons, and the two across it 1.15 each on average; Ga2's p orbital along the axis of Vzz holds 0.86 electrons, and the two across it 0.97 each on average. These counts move charge from anions to cations, so they compare only between sites with like neighbours, and to about 0.03 electron. In our tests an imbalance of under 0.2 electron followed the gradient poorly.", "At Sc1, Sc2 and Zn, a coarser mesh of k-points may change the gradient by up to a quarter, or by 0.04 × 10²¹ V/m² where it is small.", "Where the asymmetry is near 1, Vzz's sign and axis say little."]}, "run_times": {"this_property": ["r²SCAN single point with electric field gradients, 2 runs (14 atoms): 14 s (360 k-points) and 22 s (864 k-points) on 16 vCPUs (AMD EPYC).", "r²SCAN single point (14 atoms, 360 k-points): 19 s on 16 vCPUs (AMD EPYC).", "Together these used 15 vCPU-minutes."]}}